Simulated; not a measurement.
{"formula": "NpP2O6F2", "space_group": "C2/m", "property": "Mössbauer parameters", "of": {"nucleus": "237Np"}, "method": {"name": "r²SCAN+rVV10", "program": "dft", "known_error": "In our tests its isomer shifts missed 6 measured ones by 6 mm/s on average, of a range of 92."}, "notes": ["The parameters are for atoms at rest. They are calculated with harder PAW data than usual. Velocities are for the γ ray of 59.54 keV. The coupling is eQVzz, for the ground level's tabulated quadrupole moment Q of +3886 mb (Stone, IAEA, INDC(NDS)-0833, 2021).", "The isomer shift is against NpAl₂, from the density at the nucleus by a straight line that is fitted to the measured shifts of 6 sites. So few sites, of which only one is in a metal, make the known error itself unsure. The one of Np(VI) was missed by 16 mm/s when it was left out of the fit. We haven't compared this nucleus's calculated couplings with measured ones.", "Spin–orbit coupling is left out, which can move the gradients at and beside Np. In our tests it moved some heavy elements' by next to nothing, and Bi's in Bi₂Se₃ by over half.", "The gradients are those of the magnetic state, whose order, uneven filling of the orbitals or slight distortion can give a site a gradient or an asymmetry that the structure's symmetry forbids.", "The remaining notes are on the crystal's structure and ground state.", "A partly filled 5f shell has several states in r²SCAN, and a calculation can end in one that is up to 0.1 eV per atom above the lowest, with another gap and another ranking of the magnetic orders. An order of the 5f electrons can distort a crystal far more here than it really does: in our tests it strained a cubic one by 3.5%.", "The ground state's moments on neptunium are the spins alone, without the orbital moments that spin–orbit coupling brings. The real moments on neptunium, and their order, may be quite different, or they may vanish.", "r²SCAN puts the filled 5f levels of neptunium too high and the empty ones too low, so the real gap may be much wider than r²SCAN's, as it was by 1.5 to 2 eV in our tests of three dioxides.", "With spin–orbit coupling a gap in r²SCAN+rVV10 is usually too narrow, so it needn't be nearer the real one than the gap without.", "r²SCAN+rVV10 can choose the wrong magnetic order, or give one to a crystal that really has none."], "values": {"sites": {"Np": {"isomer_shift_mm_per_s": -8, "quadrupole_coupling_mm_per_s": null}}}, "structure": {"cell": {"a": 9.867, "b": 5.745, "c": 5.333, "beta": 90.56}, "sites": [["Np", "2a", 0, 0, 0], ["P", "4i", 0.3259, 0, 0.3003], ["O", "4i", 0.173, 0, 0.2721], ["O", "8j", 0.1092, 0.2795, 0.7955], ["F", "4i", 0.3523, 0, 0.5881]], "relaxed_in": "r²SCAN+rVV10", "starting_structure": "a calculated one, made by putting other elements into a structure from the Materials Project or the Crystallography Open Database and relaxing it with the learned potential PET-OMat"}, "ground_state": {"method": "r²SCAN+rVV10", "program": "dft", "energy_above_hull_meV_per_atom": 0, "magnetic_order": "antiferromagnetic"}, "notes_on_the_results": {"notes": ["At Np the calculation gives a quadrupole coupling eQVzz of +45.91 mm/s, from Vzz = +23.5 at 55° to its shortest bond (to O) and η = 0.06, with Vzz in 10²¹ V/m².", "No quadrupole coupling is given as a value, since the f shell may be partly filled, and this calculation can't be relied on for which of its orbitals are filled.", "No hyperfine field is given, since at Np it usually comes mostly from the 5f electrons' orbital moment, which needs spin–orbit coupling.", "The remaining notes are on the crystal's structure and ground state.", "The crystal's relaxation began in space group P-3m1 with 11 atoms in the primitive cell, and didn't keep that symmetry."]}, "run_times": {"this_property": ["r²SCAN+rVV10 single point with electric field gradients (22 atoms, 128 k-points, spin-polarised, 800 eV cutoff): 2.6 min on 16 vCPUs (Intel Xeon)."]}}